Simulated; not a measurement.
{"step": "O2* → 2 O*", "covered_by": "dmpd*, 2 in the cell, or 1.2 a nm²", "abbreviations": {"dmpd": "2,4-dimethylpentadienyl, C7H11"}, "face": "Ru(10-15)", "about": "Part of a network of reactions for the thermal atomic layer deposition of Ru on itself. The slab was cut from the crystal at rev-vdW-DF2's lattice (a = 2.711, c = 4.276 Å), and is 7.2 Å thick, with its lowest 50% of atoms held. It has narrow (0001) terraces, between steps of both close-packed sorts. In rev-vdW-DF2's tests of this slab with Cl, CO and an adatom, a finer k-mesh than the energies' moved an energy of adsorption by up to 0.01 eV (0.6%), a wider cell (where the site was the same) by 0.01 eV (0.6%), and more held layers by 0.13 eV (7.0%), where the percentages are of those energies' mean size.", "method": "Plane-wave PAW DFT in our DFT code. rev-vdW-DF2 made the structures and vibrations, from starts that learned potentials proposed, and r²SCAN+rVV10, optB88-vdW and RPBE are single points on those structures. optB88-vdW is close kin to rev-vdW-DF2, so their agreement shows little. RPBE has no dispersion, so it binds large fragments too weakly, to the slab and to each other. A star marks what is adsorbed. Energies are electronic, with no zero-point energy unless they say so. PET-MAD ran with D3 dispersion. The slab is Ru100, with its lowest 50 atoms held, in a cell of 1.69 nm² by 25 Å, with a dipole correction. Its k-mesh is 2×2 shifted for structures and 2×2 shifted for energies, which are extrapolated from a Gaussian smearing of 0.2 eV. Each energy had a search for lower electronic states. rev-vdW-DF2's also tested for a magnet, and the other methods have spin only where it found one. In a bond or a structure the slab's atoms are marked (s) and the layer's (l), and z is from the slab's highest atom under the layer alone. Atoms count as bonded within 1.22 times the sum of their covalent radii plus 0.1 Å, and hollows of different stacking aren't told apart. Wavenumbers are with the slab held still, so by the reduced mass the stretch of a bond to one of its atoms is too low, by up to about half where that atom is much the lighter. The layer is held still too, so the stretch of a heavy atom's bond to one of its light atoms can be several times too low. The layer's copies are spectators, and whatever the equation names is added to them. Every structure has that same count, which stay whole on the slab but are arranged anew, and its energy is taken against the layer alone, as its own search arranged it, which needn't be the lowest way. What is added can squeeze the spectators into the rest of a small cell, which can cost more than on a wide face at this coverage. Only a metal atom that is added, bare or in a complex, may bond to spectators, and not if one of its ligands is their like. Any other bond to one counts as another species, and so as another step. Whether such a layer would form, or last at a process's temperature, isn't tested here. Each reactant and product is at its lowest found, in a cell of its own with the whole layer. But O2* was sought by landing the free molecule, so a lower form may lie behind a barrier. A path may pass through such a form, and the values still count from the given one.", "the_layer_alone_in_rev-vdW-DF2": {"copies_by_their_bonds": {"C to 1 Ru (×3); C to 2 Ru (×2)": 1, "C to 1 Ru (×2); C to 2 Ru (×3)": 1}}, "search": "The learned potential PET-MAD began 18 scans and 40 guesses with the bonds half made, tried tops in 64 further arrangements of the spectators, and refined the lowest. DFT tried 3 of its lowest paths, and a lower one may exist. Moves between sites, of the spectators too, are taken to be faster than the step.", "known_errors": ["Against 15 barriers of small molecules on Ru, Rh, Ir and NiAl, derived from measurements (three are those of functionals that match molecular beams, one of them RPBE), the mean absolute error was 0.41 eV (46% of the mean size) in rev-vdW-DF2, 0.50 (55%) in r²SCAN+rVV10, 0.35 (39%) in optB88-vdW and 0.16 (18%) in RPBE. On average rev-vdW-DF2 put the 7 from the gas 0.56 eV (77%) too low, the 5 splittings on the surface 0.29 eV (31%) too low and the 3 recombinations 0.28 eV (22%) too high. In rev-vdW-DF2, 29 differences between them of over 0.2 eV (0.87 on average) were 58% off, and 86% had the right sign. So rev-vdW-DF2 missed our pass mark (0.2 eV and 25%, with differences under 50% off and 85% right in sign). RPBE met it. Trends between faces are barely tested. No measured case had a halogen, a precursor or a large ligand, or was on Mo or a silicide.", "That check is of clean faces. Among spectators only two values were checked, water's binding among O on Ru and CO's barrier to burning among O on Rh (with 0.44 of a layer, against the measured 0.5), and the mean absolute error was 0.18 eV (20% of the mean size) in rev-vdW-DF2, 0.33 (37%) in r²SCAN+rVV10, 0.18 (21%) in optB88-vdW and 0.27 (30%) in RPBE. These are too few for a pass.", "A lower arrangement may exist. A fragment that is no step's reactant has seldom had such a start.", "Of 161 random states and tops on covered faces, a search twice as long from another seed found one lower by over 0.1 eV for 29 (18%), by 1.12 eV at most, and only a higher one for 25. It found one for 1 of the 2 that had none.", "In 14 random cases with no spin in the narrower cells, VASP's r²SCAN+rVV10 gave the saddles' heights over their two ends within 0.008 eV of this program's on average (1.0% of their mean size), and 0.04 eV at worst."], "outcome": "The top is a saddle that was converged on DFT's forces, with a negative curvature along its mode. DFT relaxations from its two sides gave the structures before and after it. Those could stop at 0.05 eV/Å, so either may be a shelf and no true minimum.", "top_above_the_reactants_eV": {"covered": {"rev-vdW-DF2": 0.02, "r²SCAN+rVV10": 0.05, "optB88-vdW": 0.01, "RPBE": 0.02, "range": "0.04 eV, of values near zero (0.04 eV without RPBE)"}}, "top_above_the_free_molecule_eV": {"covered": {"rev-vdW-DF2": -2.87, "r²SCAN+rVV10": -2.76, "optB88-vdW": -3.01, "RPBE": -2.3, "range": "0.71 eV, 26% of their mean size (0.25 eV without RPBE)", "signs": "agree"}, "clean": {"rev-vdW-DF2": -2.82, "r²SCAN+rVV10": -2.77, "optB88-vdW": -2.86, "RPBE": -2.23}}, "top_above_the_products_eV": {"covered": {"rev-vdW-DF2": 3.55, "r²SCAN+rVV10": 3.86, "optB88-vdW": 3.49, "RPBE": 3.43, "range": "0.43 eV, 12% of their mean size (0.37 eV without RPBE)"}, "clean": {"rev-vdW-DF2": 3.58, "r²SCAN+rVV10": 3.85, "optB88-vdW": 3.56, "RPBE": 3.42}}, "reaction_energy_eV": {"covered": {"rev-vdW-DF2": -3.53, "r²SCAN+rVV10": -3.81, "optB88-vdW": -3.48, "RPBE": -3.4, "range": "0.41 eV, 12% of their mean size (0.33 eV without RPBE)", "signs": "agree"}}, "rise_of_the_top_from_the_clean_face_eV": {"rev-vdW-DF2": -0.05, "r²SCAN+rVV10": 0.01, "optB88-vdW": -0.15, "RPBE": -0.07, "range": "0.16 eV, of values near zero (0.16 eV without RPBE)", "signs": "too near zero to tell"}, "rates": {"about": "By transition-state theory, at kT/h over the highest in free energy of the top and the two sides, with no tunnelling, diffusion or count of equivalent paths. Where two fragments meet, a constant is per site, and is to be multiplied by both coverages. The adsorbate's atoms vibrate harmonically on a rigid slab, with imaginary modes and those under 50 cm⁻¹ raised to that, which understates the entropy of what is loosely bound. They leave out the layer's own vibrations and the entropy of its arrangements.", "°C": [200, 300, 400], "forward": {"rev-vdW-DF2_zero_point_change_to_the_top_eV": -0.03, "rev-vdW-DF2_prefactor_over_the_top_at_300_°C_per_s": "7.9e+12", "log10_rate_constant_per_s": {"rev-vdW-DF2": [13.0, 13.0, 13.0], "r²SCAN+rVV10": [12.7, 12.7, 12.8], "optB88-vdW": [13.0, 13.1, 13.1], "RPBE": [12.9, 12.9, 13.0], "range": [0.3, 0.4, 0.3], "range_without_RPBE": [0.3, 0.4, 0.3]}}, "backward": {"rev-vdW-DF2_zero_point_change_to_the_top_eV": -0.04, "rev-vdW-DF2_prefactor_over_the_top_at_300_°C_per_s": "1.9e+13", "log10_rate_constant_per_s": {"rev-vdW-DF2": [-24.1, -17.6, -12.9], "r²SCAN+rVV10": [-27.4, -20.3, -15.2], "optB88-vdW": [-23.6, -17.0, -12.5], "RPBE": [-22.8, -16.5, -12.0], "range": [4.6, 3.8, 3.2], "range_without_RPBE": [3.8, 3.3, 2.7]}}, "from_the_gas": {"about": "Of an ideal gas that is trapped at every collision, and then either leaves or takes this step, on 15 sites a nm². It assumes a free way to where the path begins, which may be a ready hole in the layer, so the real chance may be orders of magnitude lower.", "collisions_per_site_and_s_at_10_Pa": [14000.0, 13000.0, 12000.0], "log10_chance_per_collision_if_the_way_in_is_free": {"rev-vdW-DF2": [0.0, 0.0, 0.0], "r²SCAN+rVV10": [0.0, 0.0, 0.0], "optB88-vdW": [0.0, 0.0, 0.0], "RPBE": [0.0, 0.0, 0.0], "range": [0.0, 0.0, 0.0], "range_without_RPBE": [0.0, 0.0, 0.0]}}}, "in_rev-vdW-DF2": {"apart": {"O2*": "O to 1 Ru (×2)", "O*": "O to 2 Ru"}, "along_the_path": {"before": {"eV_against_the_top_on_the_structures_mesh": -0.01, "parting_O1–O2_Å": 1.45, "bonded": "O to 1 Ru (×2)"}, "top": {"eV_against_the_top_on_the_structures_mesh": 0.0, "parting_O1–O2_Å": 1.55, "bonded": "O to 1 Ru (×2)"}, "after": {"eV_against_the_top_on_the_structures_mesh": -1.6, "parting_O1–O2_Å": 2.85, "bonded": "O to 1 Ru (×2)"}}, "at_the_top": {"bonds_to_the_slab_Å": {"O1–Ru(s)": [1.89], "O2–Ru(s)": [1.89]}, "own_bonds_Å": {"O1–O2": 1.55}, "bader_charge_e": -0.93, "bader_charges_e": {"O1": -0.47, "O2": -0.46}, "work_function_eV": {"the_layer_alone": 4.01, "with_it": 4.24}, "wavenumbers_cm-1": "424i 90 202 216 529 550", "to_the_nearest_spectators_Å": ["O2–H(l) 2.72", "O1–H(l) 3.29"], "structure_Å": "O1 0.00 0.00 1.59; O2 -0.74 1.37 1.59; Ru(s) 0.76 -0.18 -0.13; Ru(s) -0.47 2.09 -0.13; H(l) -2.07 3.62 2.34; H(l) -2.77 -1.75 1.93"}}, "notes": ["Some of the clean face's values are from a cell of another width."], "doubts": ["The barrier to getting through the layer from the gas has no estimate here, and may be what limits this step.", "Some of these results are doubtful; see the notes after them."], "notes_on_the_results": {"doubts": ["In rev-vdW-DF2 1 of 4 starts of O2* didn't stay as they were. The lowest of those became 2 O*, 2.28 eV below the given state, which may be short-lived.", "On PET-MAD 12 of 56 starts of O2* broke up, so it may split where it reaches the slab, as most of those starts put it in a ready hole in the layer. Its state is only the lowest that stayed whole."]}, "run_times": ["a search for a fragment's layers with the learned potential PET-MAD (190 atoms): 2,740 s on 16 vCPUs (AMD EPYC).", "anneals by molecular dynamics, and relaxations with a learned potential, and not DFT (136 atoms): 121 s on one shared H100.", "relaxations with a learned potential, and not DFT (136 atoms): 2 s on one shared H100.", "rev-vdW-DF2 relaxation of a slab in our DFT code, 4 runs (136 atoms): 371 to 714 s each on 16 vCPUs (AMD EPYC).", "rev-vdW-DF2 single point on a slab in our DFT code, with a search for lower electronic states, 3 runs (136 to 138 atoms): 202 to 1,134 s each on 16 vCPUs (AMD EPYC, Intel Xeon).", "a search for a fragment's poses with the learned potential PET-MAD (102 atoms): 340 s on 16 vCPUs (AMD EPYC).", "a search for a step's saddles with the learned potential PET-MAD, 2 runs (102 to 138 atoms): 1,234 to 2,627 s each on 16 vCPUs (Intel Xeon).", "a search for a fragment's poses among spectators with the learned potential PET-MAD (138 atoms): 467 s on 16 vCPUs (AMD EPYC).", "rev-vdW-DF2 search for a saddle and its ends in our DFT code, with the learned potential PET-MAD choosing the steps (138 atoms): 3,806 s on 16 vCPUs (Intel Xeon).", "r²SCAN+rVV10 single point on a slab in our DFT code, with a search for lower electronic states, 2 runs (136 to 138 atoms): 392 to 408 s each on 16 vCPUs (AMD EPYC).", "optB88-vdW single point on a slab in our DFT code, with a search for lower electronic states, 2 runs (136 to 138 atoms): 74 to 75 s each on 16 vCPUs (AMD EPYC).", "RPBE single point on a slab in our DFT code, with a search for lower electronic states, 2 runs (136 to 138 atoms): 77 to 82 s each on 16 vCPUs (AMD EPYC).", "rev-vdW-DF2 force constants of an adsorbate by finite differences in our DFT code (138 atoms): 482 s on 16 vCPUs (AMD EPYC)."]}